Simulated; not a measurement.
{"material": "amorphous Hf₈₇Y₁₃ oxide", "family": "amorphous high-κ oxides", "design": {"base": "Hf", "second": "Y", "second_percent": 13, "third": null, "third_percent": 0, "fourth": null, "fourth_percent": 0, "nitrogen": 0}, "nominal_atomic_percent": {"Hf": 29.64, "O": 65.93, "Y": 4.43}, "method": "One cell of this glass, which learned potentials quenched from the melt and DFT then relaxed. One cell's values scatter about the glass's. Springs kept the hot anions from pairing. So fast a quench leaves more disorder than a real glass has, and the composition may really crystallise or unmix. VASP then calculated the cells in r²SCAN+rVV10 at one k-point, without spin. A cell counts as relaxed if no force is over 0.15 eV/Å. A learned potential proposes how the ions follow a strain or a field, and directions in which it slides are pinned. That can leave one cell's modulus a fifth too high. The moduli are Voigt's averages, an upper bound. Neighbours are counted within 1.32 times the cation's usual distance to its three nearest anions, and their means are over the cations. The mean bond length averages each kind of bond's median. The formation energy is from the elements' crystals and molecules, whose runs had their own cutoff and k-meshes, with no correction. The electrons' responses are plain r²SCAN's. The spectrum is of independent electrons on a finer mesh, with the empty bands raised by HSE06's shift. Tauc's line is fitted where α is 30,000 to 200,000 per cm, and no gap is given where it ends well below the cells' lowest transitions. The index is at 633 nm, from ε∞ in a finite field, with that spectrum's dispersion.", "check_against_measurements": {"summary": "Against measurements on dense films and bulk glasses of oxides and oxynitrides, this method's mean error, and its root-mean-square error in a change, were: density 1% low and 5% (45 cases); Young's modulus 18% low and 21% (29 cases); index 1% high and 3% (34 cases); dielectric constant κ 3% low and 37% (76 cases); Tauc gap 13% low and 23% (31 cases, and 1 with no value). Over amorphous materials of all sorts, they were 1% high and 2% for 50 bond lengths, and 1% high and 13% for 53 coordination numbers. No formation energy or thermal conductivity was compared.", "properties": {"density": {"bar": "met", "least_change_taken_as_resolved": "12%"}, "Young's modulus": {"bar": "missed, with an error in a change of 21% (23% among films), against a bar of 11% and 64% for predicting no change", "least_change_taken_as_resolved": "26%"}, "refractive index": {"bar": "missed, with an error in a change of 4.1% among films, against a bar of 3.5% and 19% for predicting no change", "least_change_taken_as_resolved": "7%"}, "dielectric constant κ": {"bar": "missed, with an error in a change of 37% (45% among films), against a bar of 15% and 90% for predicting no change", "least_change_taken_as_resolved": "57%"}, "Tauc gap": {"bar": "missed, with an error in a change of 23%, against a bar of 9% and 39% for predicting no change", "least_change_taken_as_resolved": "26%"}, "mean bond length": {"bar": "missed, with an error in a change of 2.7% among films, against a bar of 2% and 22% for predicting no change", "least_change_taken_as_resolved": "4%"}, "mean coordination number": {"bar": "missed, with an error in a change of 13% (15% among films), against a bar of 10% and 69% for predicting no change", "least_change_taken_as_resolved": "17%"}}}, "atoms_in_the_cell": {"Hf": 30, "O": 66, "Y": 4}, "density_g_per_cm3": 9.103, "youngs_modulus_gpa": 169.55, "mean_coordination": 6.588, "mean_bond_length_angstrom": 2.133, "formation_energy_ev_per_atom": -3.777, "bulk_modulus_gpa": 143.096, "shear_modulus_gpa": 65.085, "failures": [], "structure_from_the_learned_potential": {"cubic_cell_side_angstrom": 10.755, "positions_angstrom": {"Hf": [[5.844, 0.388, 8.315], [10.331, 8.233, 7.468], [4.397, 8.29, 7.201], [2.672, 5.046, 2.906], [0.067, 1.235, 10.181], [1.855, 1.492, 2.197], [7.687, 10.683, 0.268], [10.684, 4.146, 4.433], [0.217, 8.851, 10.667], [5.277, 5.756, 4.997], [7.889, 5.507, 6.871], [9.231, 0.631, 6.659], [0.234, 4.493, 0.11], [8.474, 6.602, 10.455], [6.753, 2.587, 5.889], [10.319, 3.575, 7.669], [3.75, 10.38, 4.818], [1.757, 10.613, 7.545], [2.082, 7.413, 5.031], [10.698, 6.838, 2.452], [5.127, 5.058, 0.267], [3.688, 8.181, 2.179], [2.545, 5.791, 8.053], [7.297, 8.84, 6.271], [10.141, 9.753, 3.77], [8.332, 1.504, 2.87], [7.224, 8.412, 2.652], [4.678, 3.42, 8.33], [3.415, 0.214, 10.335], [7.881, 5.118, 2.965]], "O": [[3.8, 10.078, 8.299], [9.641, 10.272, 10.278], [7.157, 4.583, 4.896], [3.624, 1.296, 3.714], [1.95, 1.058, 9.162], [9.216, 1.555, 0.941], [6.047, 3.761, 9.754], [3.403, 9.076, 0.415], [1.69, 3.129, 3.482], [9.965, 3.061, 9.666], [0.135, 9.953, 6.267], [9.12, 3.324, 3.322], [1.319, 10.716, 0.566], [8.72, 7.305, 6.636], [2.684, 0.791, 6.074], [10.621, 1.294, 7.983], [8.524, 2.651, 6.907], [3.755, 7.292, 8.798], [1.022, 2.648, 0.695], [6.519, 6.602, 3.554], [0.712, 4.893, 2.077], [7.502, 1.104, 9.313], [5.093, 1.94, 6.818], [5.642, 10.419, 10.327], [5.319, 9.417, 5.608], [8.464, 6.854, 1.861], [6.234, 6.994, 6.421], [4.709, 6.825, 1.107], [1.993, 6.972, 2.315], [3.665, 6.52, 6.3], [0.874, 4.834, 8.871], [7.129, 0.482, 6.53], [1.552, 5.429, 4.647], [6.145, 9.027, 8.105], [8.626, 5.155, 8.671], [9.184, 0.709, 4.63], [3.804, 4.128, 1.542], [2.736, 9.017, 6.245], [6.561, 6.348, 10.089], [6.659, 1.975, 3.989], [9.621, 5.78, 3.805], [10.482, 8.81, 1.923], [8.172, 8.833, 4.431], [5.393, 9.156, 2.682], [3.101, 4.071, 7.182], [6.806, 1.48, 1.385], [3.696, 4.811, 9.552], [3.83, 6.65, 3.82], [8.742, 9.633, 7.461], [9.055, 4.781, 0.624], [0.678, 0.375, 3.272], [6.561, 4.222, 1.652], [0.636, 3.014, 6.025], [9.559, 7.854, 9.313], [9.691, 4.828, 6.192], [3.618, 1.308, 1.201], [8.342, 10.235, 2.37], [4.523, 1.665, 9.262], [1.025, 9.118, 8.794], [0.072, 6.727, 0.325], [6.044, 4.326, 7.001], [0.269, 7.986, 4.297], [4.3, 4.092, 4.256], [1.131, 6.974, 6.936], [7.405, 8.637, 0.479], [2.731, 9.114, 3.738]], "Y": [[5.096, 2.457, 2.435], [7.868, 3.056, 10.557], [5.361, 8.246, 10.208], [2.811, 2.816, 5.411]]}}, "structure_relaxed_by_dft": {"cubic_cell_side_angstrom": 10.727, "positions_angstrom": {"Hf": [[5.83, 0.39, 8.276], [10.302, 8.218, 7.455], [4.393, 8.258, 7.176], [2.666, 5.023, 2.907], [0.068, 1.235, 10.151], [1.857, 1.486, 2.186], [7.674, 10.65, 0.258], [10.657, 4.123, 4.413], [0.241, 8.833, 10.653], [5.261, 5.736, 4.985], [7.868, 5.493, 6.854], [9.211, 0.642, 6.645], [0.228, 4.48, 0.127], [8.452, 6.589, 10.43], [6.741, 2.588, 5.861], [10.303, 3.579, 7.653], [3.751, 10.33, 4.776], [1.754, 10.593, 7.517], [2.072, 7.384, 5.024], [10.658, 6.825, 2.457], [5.119, 5.05, 0.267], [3.666, 8.154, 2.172], [2.534, 5.779, 8.033], [7.285, 8.824, 6.26], [10.116, 9.722, 3.782], [8.307, 1.489, 2.858], [7.18, 8.391, 2.649], [4.654, 3.416, 8.306], [3.421, 0.21, 10.299], [7.869, 5.104, 2.945]], "O": [[3.801, 10.05, 8.274], [9.624, 10.245, 10.256], [7.145, 4.564, 4.885], [3.601, 1.277, 3.677], [1.957, 1.064, 9.139], [9.193, 1.546, 0.931], [6.025, 3.751, 9.724], [3.384, 9.039, 0.408], [1.688, 3.116, 3.47], [9.937, 3.062, 9.645], [0.134, 9.934, 6.223], [9.088, 3.308, 3.315], [1.326, 10.682, 0.563], [8.699, 7.286, 6.626], [2.705, 0.774, 6.046], [10.603, 1.288, 7.973], [8.498, 2.653, 6.891], [3.724, 7.289, 8.781], [1.018, 2.644, 0.697], [6.502, 6.582, 3.542], [0.682, 4.872, 2.105], [7.496, 1.093, 9.268], [5.082, 1.938, 6.795], [5.625, 10.39, 10.298], [5.314, 9.398, 5.604], [8.454, 6.848, 1.867], [6.216, 6.977, 6.4], [4.749, 6.826, 1.13], [1.99, 6.936, 2.289], [3.659, 6.489, 6.288], [0.87, 4.824, 8.853], [7.113, 0.477, 6.506], [1.55, 5.403, 4.646], [6.141, 8.999, 8.086], [8.605, 5.153, 8.666], [9.148, 0.71, 4.618], [3.78, 4.124, 1.526], [2.737, 8.989, 6.22], [6.541, 6.329, 10.052], [6.637, 1.961, 3.969], [9.588, 5.759, 3.808], [10.459, 8.801, 1.924], [8.15, 8.805, 4.415], [5.349, 9.165, 2.741], [3.072, 4.052, 7.162], [6.788, 1.481, 1.36], [3.685, 4.816, 9.527], [3.816, 6.639, 3.814], [8.732, 9.615, 7.448], [9.019, 4.769, 0.661], [0.65, 0.392, 3.258], [6.532, 4.214, 1.644], [0.626, 2.979, 6.005], [9.543, 7.838, 9.299], [9.668, 4.814, 6.177], [3.615, 1.325, 1.174], [8.307, 10.201, 2.357], [4.517, 1.661, 9.229], [1.026, 9.106, 8.76], [0.077, 6.697, 0.32], [6.018, 4.325, 6.975], [0.263, 7.944, 4.288], [4.291, 4.078, 4.233], [1.129, 6.958, 6.924], [7.374, 8.603, 0.483], [2.686, 9.079, 3.72]], "Y": [[5.084, 2.453, 2.416], [7.842, 3.049, 10.529], [5.341, 8.221, 10.169], [2.807, 2.794, 5.396]]}}, "run_times": ["melt and quench on the learned potential PET-MAD-S 1.6, 4 runs (97 to 100 atoms): 3,780 to 7,882 s each on 4 vCPUs (AMD EPYC, Intel Xeon).", "r²SCAN+rVV10 relaxation in VASP, 6 runs (97 to 102 atoms): 290 to 1,684 s each on 16 vCPUs (AMD EPYC, Intel Xeon).", "r²SCAN response to a field in VASP, 4 runs (97 to 102 atoms): 911 to 2,289 s each on 16 vCPUs (AMD EPYC).", "r²SCAN+rVV10 force constants in VASP, 4 runs (97 to 102 atoms): 528 to 783 s each on 16 vCPUs (AMD EPYC, Intel Xeon).", "r²SCAN+rVV10 elastic constants in VASP, 5 runs (97 to 102 atoms): 756 to 1,133 s each on 16 vCPUs (AMD EPYC).", "HSE06 levels in VASP, 4 runs (97 to 102 atoms): 254 to 394 s each on 16 vCPUs (AMD EPYC, Intel Xeon).", "r²SCAN optical spectrum in VASP, 4 runs (97 to 102 atoms): 662 to 946 s each on 16 vCPUs (AMD EPYC, Intel Xeon).", "melt and quench on the learned potential PET-MAD-S 1.6 (with VASP's single points, to correct its pressure), 2 runs (97 to 102 atoms): 3,933 to 6,310 s each on 4 vCPUs (Intel Xeon).", "r²SCAN+rVV10 elastic constants in VASP, with no result: 976 s on 16 vCPUs (AMD EPYC)."]}